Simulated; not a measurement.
{"reaction": "[MoO₂(OH)₂(H₂O)] + C₄H₆O₆ ⇌ [MoO₂(C₄H₅O₆)(OH)(H₂O)] + H₂O", "what": "Exchange of hydroxide, oxide or water for C₄H₆O₆, to give Mo(VI) with 1 × L-tartrate, at a net charge of 0", "ligand": {"name": "L-tartrate", "as_a_neutral_molecule": "C₄H₆O₆", "SMILES_without_its_movable_protons,_and_with_its_donors_numbered": "[O-:2]C(=[O:3])[C@H]([O-:1])[C@@H]([O-:6])C([O-:4])=[O:5]"}, "about": "An equilibrium in water at 25 °C and infinite dilution, of the sort that decides what wet etches, cleans and polishes dissolve and keep in solution. A complex here has one central atom, and is given in its lowest form found, with whatever number of bound waters that has. Ions and ligands are crossed to fill series, so many of these species would really precipitate, polymerise or react further, or form too slowly to be seen, and none of that is considered.", "series": ["Exchange of hydroxide, oxide or water for C₄H₆O₆, to give M(VI) with 1 × L-tartrate, at a net charge of 0", "Exchange of hydroxide, oxide or water for L, with a charge of 0, to give Mo(VI) with 1 × L, at a net charge of 0", "Exchange of hydroxide, oxide or water for C₄H₆O₆, to give Mo(VI) with n × L-tartrate, at a net charge of 0", "Exchange of hydroxide, oxide or water for C₄H₆O₆, to give Mo(VI) with 1 × L-tartrate, at a net charge of q"], "method": {"solvent": "There are two models of the water, both inside a continuum. The fuller one gives each solute 12 explicit outer waters, beyond any that are bound to its centre. The other has no outer waters. The continuum has no hydrogen bonds, and hydrates small or highly charged ions too weakly, so without outer waters a reaction that neutralises charge is often too favourable by many powers of ten.", "structures": "The learned potential OrbMol-v2, with a cheap continuum and corrections from DFT, searched the number of bound waters, the donors, the protons' places, the shape and the conformation. The lowest forms were then relaxed in B3LYP-D4 by PySCF, in C-PCM water with SMD's radii, with def2-SVP on H to F, def2-TZVP on heavier atoms (less the main groups' f functions), and diffuse functions on N, chalcogens and halogens. They were ranked by their free energy in ωB97M-V, the main method, less 8 kJ/mol for each bound water, which is our estimate of its gain from outer waters. The lowest was given outer waters, as were any close second and any likely form with one or two more bound waters, which may last only among outer ones. The lowest of those was then taken, by that method and the potential's vibrations, or by DFT's own where those were in doubt. It's used in every method. The model with no outer waters uses the form from which that cluster was begun, which needn't be its own lowest. Except under its clusters, a species is described below as it is with no outer waters.", "outer_waters": "The learned potential searched about 250 arrangements of the outer waters on that form, and B3LYP-D4 relaxed the whole of the likeliest cluster in which the solute keeps its protons and ligands. Its vibrations are from one-sided differences of DFT's forces, less the potential's estimate of their anharmonic error. A solute X has the chemical potential of X(H₂O)₁₂, less that of (H₂O)₁₂ at a twelfth of the liquid's concentration. One minimum so stands for the liquid's many arrangements. Bound waters may come off as it relaxes, which leaves more than 12 outer ones, and those further ones are subtracted at water's own chemical potential. The solute's conformation isn't searched again among the waters, so it may keep an inner hydrogen bond that they would really open. A free ligand, or an ion with only water's ligands, usually has the mean of two or three independent searches. Any CCSD(T) value with outer waters is ωB97M-V's, plus what CCSD(T) changes in the reaction without them, in which each proton is for this counted as H₃O⁺ less H₂O. There is none if a species has another form among the waters.", "free_energies": "All methods share the terms for nuclear motion: a rigid rotor with B3LYP-D4's unscaled harmonic vibrations, from differences of its forces, with Grimme's free-rotor entropy for modes under about 100 cm⁻¹. Small imaginary wavenumbers, which waters' nearly free turns often give, count as real. The terms include the spin's multiplicity and the symmetry number, which for a complex and its clusters is that of its donors on the nearest ideal polyhedron, halved if it's chiral and its ligand isn't. A linear complex has the whole molecule's, if that is larger. Other forms, conformers and orbital degeneracy aren't counted. Solutes are at 1 mol/L, and water is the pure liquid.", "stand_ins": "So it searched again, with a closed-shell element standing in for the centre, for the outer waters of [MoO₂(OH)₂(H₂O)], and for the outer waters of [MoO₂(C₄H₅O₆)(OH)(H₂O)]. DFT relaxed both results with the real element, and the second was taken if it was clearly lower or a new form.", "energies": "Final energies are single points by PySCF, in the def2-TZVPD basis with density fitting, in SMD's continuum of water at 25 °C, with SMD18's radii for Br and I and at least 2 Å for each metal. Elements past Kr have def2's scalar-relativistic core potentials, and there is no other relativity, no spin–orbit coupling and no counterpoise correction. The second continuum is C-PCM, with 1.2 times the van der Waals radii (1.32 Å for H, and at least 2.4 Å for metals) and no surface tensions. The values in a vacuum are on the same structures. There most ions with two or more negative charges don't bind their last electrons, which only the basis holds in. CCSD(T) is a composite estimate of its basis limit in a vacuum, with ωB97M-V's solvation energy added: Hartree–Fock in quadruple zeta, MP2's correlation extrapolated from triple and quadruple zeta (both by PySCF), and Psi4's DLPNO-CCSD(T) less its local MP2 in triple zeta, with its normal cut-offs, but for a tight one on pairs and looser ones on triples. The bases are jun-cc-pV(n+d)Z for H, B to F and Al to Cl, cc-pwCVnZ for the d block, and aug-cc-pwCVnZ less its highest diffuse shell for the heavier p block, with core potentials from Cu on. The d block's outer cores and the heavier p block's d shells are correlated, and other cores are frozen. On 14 small reactions of ours, the local approximation was 0.014 eV (0.6% of their mean size) from canonical CCSD(T) on average, and at most 0.04 eV (3%), and bound every complex a little too weakly. ωB97M-V was repeated in def2-QZVPPD, as a check of the basis. Psi4 repeated ωB97M-V as a second code, with PCMSolver's IEF-PCM on the same spheres, in the median of five tilings. It began from PySCF's orbitals in a small basis, and took from PySCF SMD's surface tensions and any core potentials' integrals. The local approximation can err more for a metal's oxo ions than for other species. On seven such reactions it was within 0.04 eV of canonical CCSD(T) for four, and off by 1.0, 2.2 and 2.3 powers of ten for the rest, the last being for HMnO₄'s pKa with no outer waters, which it puts at −2.0 against the canonical −4.3 (about 50% off).", "water": "With outer waters, a water molecule's chemical potential is the step from (H₂O)₁₂ to (H₂O)₁₃, by the means of about 16 searches of each. Without them, it's that of one molecule in the continuum, at 55.34 mol/L.", "properties": "Charges, spins and Wiberg's bond orders are of ωB97M-V's orbitals in SMD, in intrinsic atomic orbitals that are built on the free atoms' Hartree–Fock orbitals. The frontier levels are that calculation's too, where the lowest empty one is often a diffuse state, and the dipole is about the centre of mass.", "tests": "Of 464 species that were searched again with twice the starts, 13 came out over 14 kJ/mol lower with outer waters, which is 2.5 powers of ten in a constant, and 13 as much higher. The largest fall was 25 kJ/mol. Of 925 searches of outer waters on ions that had several, 1 ended over 25 kJ/mol above their middle one, or the lower of two. Such a stray is left out, but wouldn't be noticed in a complex with a ligand, which nearly always has only one. In 189 reactions with no outer waters, ωB97M-V/def2-QZVPPD was 2.9 kJ/mol from the main method on average (4.2% of their free energies' mean size). In 189 reactions with no outer waters, ωB97M-V by Psi4 was 0.9 kJ/mol from the main method on average (1.3% of their free energies' mean size).", "runs": "The runs below include those on rival forms, whose warnings needn't apply to the forms that are used."}, "results": [{"model": "with 12 outer waters", "equation": "[MoO₂(OH)₂(H₂O)] + C₄H₆O₆ ⇌ [MoO₂(C₄H₅O₆)(OH)(H₂O)] + H₂O", "known_error": "We found too few measured constants of this sort to check it. As a rough guide, this is the check of our binding constants. Against 553 binding constants that were measured, or follow from measured constants, ωB97M-V's values with 12 outer waters were 2.5 powers of ten off on average (50% of their mean size), with a mean error of +1.8.", "scatter": "Independent searches of one solute's outer waters scatter by about 6 kJ/mol, which here is a standard deviation of about 1.4 in the value.", "log₁₀ K of exchange": {"ωB97M-V": 7.4, "PBE0-D3(BJ)": 6.3, "r²SCAN-D4": 6.5}}, {"model": "with no outer waters", "equation": "[MoO₂(OH)₂(H₂O)] + C₄H₆O₆ ⇌ [MoO₂(C₄H₅O₆)(OH)(H₂O)] + H₂O", "known_error": "We found too few measured constants of this sort to check it. As a rough guide, this is the check of our binding constants. Against 553 binding constants that were measured, or follow from measured constants, ωB97M-V's values with no outer waters were 9.3 powers of ten off on average (185% of their mean size), with a mean error of +9.3.", "log₁₀ K of exchange": {"ωB97M-V": 2.3, "PBE0-D3(BJ)": 1.6, "r²SCAN-D4": 2.1, "LC-ωPBE-D3(BJ)": 2.7}, "in_another_continuum": {"ωB97M-V in C-PCM": 2.3}, "repeats": {"ωB97M-V": 2.26, "ωB97M-V/def2-QZVPPD": 2.22, "ωB97M-V by Psi4": 2.25}}], "free_energy's_parts_kJ_per_mol": {"ωB97M-V energy in a vacuum": -29.5, "ωB97M-V SMD solvation": -9.5, "B3LYP-D4 nuclear motion, with spin and symmetry": 26.1, "total with no outer waters": -12.9, "ωB97M-V change to the model with outer waters": -29.4, "total with 12 outer waters": -42.3}, "species": [{"species": "[MoO₂(OH)₂(H₂O)]", "spin": "singlet", "coordination_number": 5, "shape": "distorted trigonal bipyramidal", "opposite_each_other": ["H₂O and O"], "bonds_to_the_centre": [{"donor": "O", "B3LYP-D4_lengths_Å": [1.7, 1.703], "ωB97M-V_bond_orders": [1.75, 1.68]}, {"donor": "OH", "B3LYP-D4_lengths_Å": [1.896, 1.897], "ωB97M-V_bond_orders": [0.8, 0.8]}, {"donor": "H₂O", "B3LYP-D4_lengths_Å": [2.483], "ωB97M-V_bond_orders": [0.14]}], "ωB97M-V_charges_e": {"Mo": 1.93, "O, on average": -0.63, "OH, on average": -0.39, "H₂O": 0.1}, "most_positive_proton": {"on": "O", "ωB97M-V_charge_e": 0.43, "B3LYP-D4_bond_length_Å": 0.971}, "ωB97M-V_levels_eV": {"highest filled": -11.196, "lowest empty": 0.038}, "ωB97M-V_dipole_D": 10.47, "ωB97M-V_SMD_solvation_energy_kJ_per_mol": -120.3, "CCSD_T1_diagnostic": 0.0241, "B3LYP-D4_zero_point_energy_kJ_per_mol": 149.5, "symmetry_number": 1, "searched": {"relaxations by the learned potential": 264, "constitutions ranked by DFT": 19, "forms that DFT began to relax": 7}, "other_forms": [{"form": "[MoO₂(OH)₂]", "spin": "singlet", "shape": "tetrahedral", "donors": {"O": 2, "OH": 2}, "free_energy_above_it_with_no_outer_waters_kJ_per_mol": {"ωB97M-V": -6.1, "PBE0-D3(BJ)": -9.2, "r²SCAN-D4": -2.3, "LC-ωPBE-D3(BJ)": -9.4}}, {"form": "[MoO₂(OH)₂(H₂O)₂]", "spin": "singlet", "shape": "octahedral", "donors": {"O": 2, "OH": 2, "H₂O": 2}, "free_energy_above_it_with_no_outer_waters_kJ_per_mol": {"ωB97M-V": 10.7, "PBE0-D3(BJ)": 14.3, "r²SCAN-D4": 7.0, "LC-ωPBE-D3(BJ)": 12.9}}], "forms_compared_with_outer_waters": {"about": "Each is from its own search, and as DFT left it. Their free energies are by ωB97M-V and the learned potential's vibrations, and are unsure by about 10 kJ/mol. ", "forms": [{"form": "[MoO₂(OH)₂(H₂O)]", "spin": "singlet", "shape": "trigonal bipyramidal", "donors": {"O": 2, "OH": 2, "H₂O": 1}, "free_energy_kJ_per_mol": 0}, {"form": "[MoO₂(OH)₂(H₂O)₂]", "spin": "singlet", "shape": "octahedral", "donors": {"O": 2, "OH": 2, "H₂O": 2}, "free_energy_kJ_per_mol": 9}]}, "its_clusters_with_outer_waters": [{"hydrogen_bonds_given_to_the_outer_waters": 4, "hydrogen_bonds_taken_from_them": 5, "ωB97M-V_charge_on_them_e": 0.09, "B3LYP-D4_bonds_to_the_centre_Å": {"O": [1.704, 1.709], "OH": [1.871, 1.904], "H₂O": [2.471]}, "ωB97M-V_chemical_potential_less_that_with_no_outer_waters_kJ_per_mol": 11.8}, {"hydrogen_bonds_given_to_the_outer_waters": 4, "hydrogen_bonds_taken_from_them": 5, "ωB97M-V_charge_on_them_e": 0.13, "B3LYP-D4_bonds_to_the_centre_Å": {"O": [1.706, 1.715], "OH": [1.875, 1.879], "H₂O": [2.465]}, "ωB97M-V_chemical_potential_less_that_with_no_outer_waters_kJ_per_mol": 10.9}]}, {"species": "C₄H₆O₆", "spin": "singlet", "the_ligands'_movable_protons_are_on": {"carboxyl O": 2, "alcohol O": 2}, "most_positive_proton": {"on": "O", "ωB97M-V_charge_e": 0.438, "B3LYP-D4_bond_length_Å": 0.977}, "ωB97M-V_most_negative_donor's_charge_e": -0.63, "ωB97M-V_levels_eV": {"highest filled": -10.452, "lowest empty": 0.773}, "ωB97M-V_dipole_D": 5.71, "ωB97M-V_SMD_solvation_energy_kJ_per_mol": -78.4, "CCSD_T1_diagnostic": 0.0147, "B3LYP-D4_zero_point_energy_kJ_per_mol": 299.2, "symmetry_number": 1, "searched": {"relaxations by the learned potential": 220, "constitutions ranked by DFT": 1, "forms that DFT began to relax": 5}, "its_clusters_with_outer_waters": [{"hydrogen_bonds_given_to_the_outer_waters": 3, "hydrogen_bonds_taken_from_them": 6, "ωB97M-V_charge_on_them_e": 0.05, "ωB97M-V_chemical_potential_less_that_with_no_outer_waters_kJ_per_mol": 4.9}, {"hydrogen_bonds_given_to_the_outer_waters": 4, "hydrogen_bonds_taken_from_them": 5, "ωB97M-V_charge_on_them_e": 0.13, "ωB97M-V_chemical_potential_less_that_with_no_outer_waters_kJ_per_mol": 5.6}, {"hydrogen_bonds_given_to_the_outer_waters": 3, "hydrogen_bonds_taken_from_them": 4, "ωB97M-V_charge_on_them_e": 0.14, "ωB97M-V_chemical_potential_less_that_with_no_outer_waters_kJ_per_mol": -3.9}]}, {"species": "[MoO₂(C₄H₅O₆)(OH)(H₂O)]", "spin": "singlet", "coordination_number": 6, "shape": "distorted octahedral", "opposite_each_other": ["H₂O and O", "O and alcohol OH of C₄H₅O₆"], "bonds_to_the_centre": [{"donor": "carboxyl O of C₄H₅O₆", "B3LYP-D4_lengths_Å": [2.035], "ωB97M-V_bond_orders": [0.48]}, {"donor": "alcohol OH of C₄H₅O₆", "B3LYP-D4_lengths_Å": [2.352], "ωB97M-V_bond_orders": [0.17]}, {"donor": "O", "B3LYP-D4_lengths_Å": [1.698, 1.7], "ωB97M-V_bond_orders": [1.76, 1.77]}, {"donor": "OH", "B3LYP-D4_lengths_Å": [1.898], "ωB97M-V_bond_orders": [0.81]}, {"donor": "H₂O", "B3LYP-D4_lengths_Å": [2.35], "ωB97M-V_bond_orders": [0.19]}], "ωB97M-V_charges_e": {"Mo": 1.88, "C₄H₅O₆": -0.42, "OH": -0.37, "H₂O": 0.07, "O, on average": -0.58}, "the_ligands'_movable_protons_are_on": {"alcohol O, bound to the centre": 1, "alcohol O": 1, "carboxyl O": 1}, "most_positive_proton": {"on": "O", "ωB97M-V_charge_e": 0.443, "B3LYP-D4_bond_length_Å": 0.971}, "ωB97M-V_levels_eV": {"highest filled": -10.64, "lowest empty": -0.193}, "ωB97M-V_dipole_D": 15.07, "ωB97M-V_SMD_solvation_energy_kJ_per_mol": -177.5, "CCSD_T1_diagnostic": 0.0205, "B3LYP-D4_zero_point_energy_kJ_per_mol": 391.2, "symmetry_number": 1, "searched": {"relaxations by the learned potential": 792, "constitutions ranked by DFT": 95, "forms that DFT began to relax": 22}, "other_forms": [{"form": "[MoO₂(C₄H₅O₆)(OH)(H₂O)]", "spin": "singlet", "shape": "octahedral", "donors": {"carboxyl O of C₄H₅O₆": 1, "alcohol O of C₄H₅O₆": 1, "O": 2, "H₂O": 1, "OH": 1}, "the_ligands'_movable_protons_are_on": {"carboxyl O": 2, "alcohol O": 1}, "free_energy_above_it_with_no_outer_waters_kJ_per_mol": {"ωB97M-V": 13.2, "PBE0-D3(BJ)": 12.4, "r²SCAN-D4": 10.2, "LC-ωPBE-D3(BJ)": 15.7}}, {"form": "[MoO₂(C₄H₅O₆)(OH)]", "spin": "singlet", "shape": "octahedral", "donors": {"carboxyl O of C₄H₅O₆": 2, "alcohol O of C₄H₅O₆": 1, "O": 2, "OH": 1}, "the_ligands'_movable_protons_are_on": {"carboxyl O": 2, "alcohol O": 1}, "free_energy_above_it_with_no_outer_waters_kJ_per_mol": {"ωB97M-V": 13.8, "PBE0-D3(BJ)": 12.1, "r²SCAN-D4": 12.1, "LC-ωPBE-D3(BJ)": 12.9}}], "B3LYP-D4_harmonic_wavenumbers_cm⁻¹": "20 54 65 92 109 116 130 137 176 185 199 209 225 251 266 276 295 301 309 328 347 370 404 445 486 506 549 603 609 626 632 680 767 772 839 897 912 926 953 986 1003 1075 1130 1182 1206 1229 1267 1314 1328 1363 1395 1426 1667 1723 1766 3044 3131 3405 3686 3710 3752 3757 3792", "B3LYP-D4_atoms_Å": "Mo 0.000 0.000 0.000; O -0.733 1.762 0.709; C -0.261 2.968 0.562; O -0.844 3.974 0.931; C 1.119 3.051 -0.104; O 1.502 1.738 -0.505; C 2.141 3.641 0.875; O 2.150 2.882 2.066; C 3.546 3.706 0.281; O 4.516 3.274 0.869; O 3.582 4.305 -0.899; H 1.030 3.710 -0.979; H 1.839 4.685 1.077; O 1.512 -1.089 -0.361; O 1.169 0.314 2.015; O -1.019 -1.065 0.844; O -0.680 0.148 -1.550; H 1.846 1.732 -1.413; H 3.049 2.894 2.439; H 4.501 4.355 -1.227; H 2.079 -0.850 -1.114; H 1.872 -0.345 2.132; H 1.609 1.195 2.095", "forms_compared_with_outer_waters": {"about": "Each is from its own search, and as DFT left it. Their free energies are by ωB97M-V and the learned potential's vibrations, and are unsure by about 10 kJ/mol. ", "forms": [{"form": "[MoO₂(C₄H₅O₆)(OH)(H₂O)]", "spin": "singlet", "shape": "octahedral", "donors": {"carboxyl O of C₄H₅O₆": 1, "alcohol OH of C₄H₅O₆": 1, "OH": 1, "H₂O": 1, "O": 2}, "the_ligands'_movable_protons_are_on": {"alcohol O, bound to the centre": 1, "alcohol O": 1, "carboxyl O": 1}, "free_energy_kJ_per_mol": 0}, {"form": "[MoO₂(C₄H₅O₆)(OH)(H₂O)]", "spin": "singlet", "shape": "octahedral", "donors": {"carboxyl O of C₄H₅O₆": 1, "alcohol O of C₄H₅O₆": 1, "O": 2, "H₂O": 1, "OH": 1}, "the_ligands'_movable_protons_are_on": {"carboxyl O": 2, "alcohol O": 1}, "free_energy_kJ_per_mol": 22}]}, "its_clusters_with_outer_waters": [{"hydrogen_bonds_given_to_the_outer_waters": 4, "hydrogen_bonds_taken_from_them": 5, "ωB97M-V_charge_on_them_e": 0.22, "B3LYP-D4_bonds_to_the_centre_Å": {"carboxyl O of C₄H₅O₆": [2.043], "alcohol OH of C₄H₅O₆": [2.245], "O": [1.702, 1.704], "OH": [1.905], "H₂O": [2.369]}, "ωB97M-V_chemical_potential_less_that_with_no_outer_waters_kJ_per_mol": -24.9}], "the_first_cluster's_B3LYP-D4_atoms_Å": "Mo 0.000 0.000 0.000; O 0.063 1.779 1.002; C 1.070 2.600 1.055; O 1.050 3.650 1.689; C 2.296 2.168 0.248; O 2.001 0.943 -0.386; C 3.559 2.031 1.118; O 3.354 1.110 2.171; C 4.708 1.550 0.234; O 5.202 0.441 0.409; O 5.060 2.393 -0.694; H 2.478 2.954 -0.501; H 3.815 3.027 1.517; O 0.926 -1.555 -0.594; O 1.136 -0.502 2.018; O -1.355 -0.656 0.800; O -0.631 0.611 -1.458; H 2.258 0.975 -1.397; H 4.084 0.463 2.138; H 5.697 1.960 -1.384; H 1.926 -1.564 -0.633; H 1.303 -1.475 2.078; H 1.999 -0.035 2.117; O 4.703 -0.711 -3.001; H 4.402 -1.193 -3.813; H 4.386 -1.230 -2.230; O -0.026 -2.432 -3.036; H 0.326 -3.320 -3.199; H 0.309 -2.186 -2.143; O 2.790 5.620 0.748; H 3.700 5.309 0.873; H 2.232 4.933 1.177; O 1.250 -0.567 -4.646; H 0.770 -1.222 -4.087; H 1.628 0.078 -4.008; O 2.013 5.320 -1.873; H 1.983 6.204 -2.268; H 2.324 5.461 -0.944; O 2.635 1.051 -2.809; H 3.444 0.485 -2.905; H 2.921 1.980 -3.029; O 3.449 3.555 -3.364; H 4.369 3.598 -3.061; H 2.963 4.212 -2.802; O -0.492 0.402 4.122; H 0.088 0.091 3.393; H 0.119 0.635 4.836; O 6.446 1.304 -2.537; H 5.894 0.510 -2.761; H 7.308 0.955 -2.262; O 1.187 -3.200 1.730; H 1.019 -2.942 0.802; H 2.035 -3.669 1.709; O 3.618 -1.802 -5.254; H 3.483 -2.761 -5.243; H 2.719 -1.411 -5.095; O 3.610 -1.741 -0.646; H 4.067 -1.080 -0.088; H 3.886 -2.604 -0.300"}], "run_times": ["a search by a learned potential (OrbMol-v2, with a cheap continuum), with single points by B3LYP-D4 in C-PCM water in PySCF, 2 runs (3 to 13 atoms): 18 to 114 s each on 8 vCPUs (AMD EPYC).", "relaxation of the likeliest forms by B3LYP-D4 in C-PCM water, in PySCF, 5 runs (13 to 23 atoms): 57 to 638 s each on 8 vCPUs (AMD EPYC, Intel Xeon).", "a search by a learned potential (OrbMol-v2, with a cheap continuum), with single points and forces by B3LYP-D4 in C-PCM water in PySCF (16 atoms): 176 s on 8 vCPUs (AMD EPYC).", "relaxation of the likeliest forms by B3LYP-D4 in C-PCM water, in PySCF (3 atoms): 17 s on 4 vCPUs (AMD EPYC).", "vibrations by B3LYP-D4 in C-PCM water, in PySCF, 3 runs (3 to 10 atoms): 5 to 217 s each on 4 vCPUs (AMD EPYC).", "def2-TZVPD single points in PySCF, in four functionals in SMD water, and in ωB97M-V also in C-PCM and a vacuum, 14 runs (3 to 20 atoms): 11 to 1,237 s each on 4 vCPUs (AMD EPYC, Intel Xeon).", "vibrations by B3LYP-D4 in C-PCM water, in PySCF, 5 runs (13 to 23 atoms): 182 to 1,200 s each on 16 vCPUs (AMD EPYC).", "a search for forms with more bound waters by a learned potential (OrbMol-v2, with a cheap continuum), with single points by B3LYP-D4 in C-PCM water in PySCF, 2 runs (16 to 26 atoms): 39 to 75 s each on 8 vCPUs (AMD EPYC, Intel Xeon).", "a search of outer waters by a learned potential (OrbMol-v2, with a cheap continuum), 9 runs (46 to 59 atoms): 627 to 1,840 s each on 32 vCPUs (AMD EPYC, Intel Xeon).", "relaxation with outer waters by B3LYP-D4 in C-PCM water, in PySCF, 11 runs (46 to 52 atoms): 500 to 1,346 s each on 16 vCPUs (AMD EPYC, Intel Xeon).", "a search of outer waters by a learned potential (OrbMol-v2, with a cheap continuum), with a closed-shell stand-in for the centre, 6 runs (46 to 59 atoms): 725 to 1,652 s each on 32 vCPUs (AMD EPYC, Intel Xeon).", "def2-TZVPD single points in PySCF, in three functionals in SMD water, 7 runs (46 to 52 atoms): 885 to 1,210 s each on 16 vCPUs (AMD EPYC, Intel Xeon).", "vibrations with outer waters by B3LYP-D4 in C-PCM water, in PySCF, 13 runs (46 to 59 atoms): 984 to 8,647 s each on 32 vCPUs (AMD EPYC, Intel Xeon).", "a search by a learned potential (OrbMol-v2, with a cheap continuum), with single points by B3LYP-D4 in C-PCM water in PySCF, 2 runs (16 to 26 atoms): 230 to 674 s each on 16 vCPUs (AMD EPYC).", "a search by a learned potential (OrbMol-v2, with a cheap continuum), with single points and forces by B3LYP-D4 in C-PCM water in PySCF, 2 runs (26 to 29 atoms): 870 to 958 s each on 16 vCPUs (AMD EPYC).", "relaxation of the likeliest forms by B3LYP-D4 in C-PCM water, in PySCF (26 atoms): 830 s on 16 vCPUs (AMD EPYC).", "def2-TZVPD single points in PySCF, in four functionals in SMD water, and in ωB97M-V also in C-PCM and a vacuum, 7 runs (23 atoms): 728 to 892 s each on 8 vCPUs (AMD EPYC, Intel Xeon).", "relaxation with outer waters by B3LYP-D4 in C-PCM water, in PySCF, 4 runs (59 atoms): 939 to 1,641 s each on 32 vCPUs (AMD EPYC, Intel Xeon).", "def2-TZVPD single points in PySCF, in three functionals in SMD water, 2 runs (59 atoms): 1,398 to 1,452 s each on 32 vCPUs (Intel Xeon).", "ωB97M-V/def2-QZVPPD single point in SMD water, in PySCF, 2 runs (3 to 10 atoms): 8 to 72 s each on 4 vCPUs (AMD EPYC).", "ωB97M-V/def2-QZVPPD single point in SMD water, in PySCF (16 atoms): 141 s on 8 vCPUs (AMD EPYC).", "ωB97M-V/def2-QZVPPD single point in SMD water, in PySCF (23 atoms): 582 s on 16 vCPUs (AMD EPYC)."]}